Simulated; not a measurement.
{"formula": "CsLiZrBr6", "space_group": "P-31c", "property": "refractive index and optical absorption", "method": {"name": "r²SCAN+rVV10 by independent particles, moved to HSE06's gap, without excitons, local fields, phonons or spin–orbit coupling", "program": "dft", "known_error": "In our tests on 54 crystals with direct gaps over 1.2 eV, it missed the refractive index measured below the gap by 3% on average, while Abbe numbers were about a quarter too high, and absorption near the edge was often only half the measured."}, "notes": ["The onsets rest on HSE06's gap, which is too narrow in such halides, and leave out excitons, which lower a real edge and so take back part of that error. In our tests on five, that gap lay from 1.5 eV under the measured edge of absorption to 0.3 above it.", "The remaining notes are on the crystal's structure and ground state.", "The gap of a halide in r²SCAN+rVV10 is typically 25 to 35% too narrow, by our tests."], "caution": "Some of these results are doubtful; see the notes after them.", "structure": {"cell": {"a": 6.876, "c": 16.222}, "sites": [["Cs", "2b", 0, 0, 0], ["Li", "2c", "1/3", "2/3", 0.25], ["Zr", "2d", "2/3", "1/3", 0.25], ["Br", "12i", 0.0084, 0.3687, 0.656]], "relaxed_in": "r²SCAN+rVV10", "starting_structure": "a calculated one from the Alexandria database"}, "values": {"refractive_index_at_long_wavelengths": 1.81, "electronic_permittivity": 3.27, "refractive_index_at_589_nm": 1.87, "refractive_index_at_589_nm_by_polarisation": {"across c": 1.87, "along c": 1.86}, "birefringence_at_long_wavelengths": 0.003, "birefringence_at_589_nm": 0.008, "abbe_number": 18, "onset_of_direct_absorption_at_1_per_μm_eV": 4.11, "onset_above_band_gap_eV": 0.01, "onset_of_direct_absorption_at_10_per_μm_eV": 4.19, "direct_absorption_at_589_nm_per_μm": 0, "efficiency_of_an_ideal_solar_cell_0.5_μm_thick_by_direct_absorption_percent": 0.0}, "ground_state": {"method": "r²SCAN+rVV10", "program": "dft", "energy_above_hull_meV_per_atom": 65, "magnetic_order": "none"}, "notes_on_the_results": {"notes": ["Every transition is moved up by 0.77 eV, which makes the least direct gap 4.10 eV, as in HSE06. That is also its band gap.", "The transition across r²SCAN+rVV10's least direct gap, at M, is weak: its Kane energy 2|p|²/m is 0.11 eV, as a mean over polarisations (0.16 across c and 0.00 along c). That is summed over the 2 transitions within about 0.03 eV of the lowest. The first transition at that point whose mean Kane energy is 1 eV or more lies 0.46 eV higher. But absorption is strong just above that gap, so the transition across the least direct gap doesn't describe the edge.", "Some polarisation reaches 1 per μm at 4.10 eV, and at 4.19 eV all of them do, a spread of 0.09 eV. By axis, it is first reached at 4.10 eV across c and 4.19 eV along c.", "Up to 11 eV, the mean ε₂, smoothed by 0.1 eV, has peaks of 5.0 at 4.8 eV, 3.0 at 6.7 eV, 3.2 at 7.8 eV and 3.2 at 9.2 eV.", "Spin–orbit coupling, which is left out, narrows the least direct gap by 0.19 eV, and may move the onsets by as much."]}, "run_times": {"this_property": ["HSE06 single point with band energies (18 atoms, 12 k-points, bands at 3 k-points): 54 s on 16 vCPUs (Intel Xeon).", "r²SCAN+rVV10 single point with independent-particle optics (18 atoms, 32 k-points, 188 bands, k·p interpolation between the k-points): 3.1 min on 4 vCPUs (Intel Xeon).", "r²SCAN+rVV10 single point with independent-particle optics (18 atoms, 32 k-points, 1 k-point for the optics, 55 empty bands): 88 s on 4 vCPUs (Intel Xeon).", "Together these used 33 vCPU-minutes."]}}